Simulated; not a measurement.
{"film": "amorphous In–Ga oxide (In:Ga = 2:1)", "defect": "two H in an oxygen vacancy", "method": "Plane-wave PAW DFT in VASP 6.6.1, with the potentials In_d, Ga_d_GW, Zn, O and H, at 450 eV, in a periodic amorphous cell of about 72 metal atoms, made self-consistent at the one k-point (¼, ¼, ¼). Each run begins with a rough one in PBEsol, which in a charged cell gives a BRMIX warning, as it starts from neutral atoms. Every run is a single point at a structure that r²SCAN relaxed in our DFT code, in a cell that a learned potential had quenched. A defect's structure is a minimum from a search about one site. It needn't be the lowest there, nor its charge the stable one. The cell has one defect for about 100 O, and a uniform background cancels any charge. Its O are matched to the perfect film's by the least movement, which also names any vacant site, and a distance from the defect is from the nearest of that site and its H. r²SCAN and LAK are meta-GGAs, and HSE06 is a screened hybrid. A quadrupole coupling, as NMR sees it, is C_Q = eQV_zz/h, where V_zz is the largest principal value in size of the electric field gradient at the nucleus, with the atoms at rest and no spin. η is that tensor's asymmetry, from 0 to 1, and near 1 the sign of C_Q means little. Q is 2.85783 for ²H, −25.58 for ¹⁷O, 772 for ¹¹⁵In, 107 for ⁷¹Ga and 122 for ⁶⁷Zn, in mb (Pyykkö, Mol. Phys. 116, 1328, 2018), the last good to 8%. The cores are frozen, so their polarisation is left out. The atoms described are any H, any hydroxyl's O, the nearest metal to any H on metal and, where electrons are trapped, the nearby metal or pair of metals whose spheres gain most s electrons in r²SCAN. Beside an H, those must also match the metals that hold the electrons in our DFT code. If that leaves no O or no metal, the most changed one is added, which is that within 4 Å whose 1s level the defect moves most, up or down. In, Ga and Zn count as bonded to O within 2.65, 2.35 and 2.5 Å, and to H within 2.45, 2.2 and 2.25, and H to O within 1.3.", "film's_making": "The film is modelled by 8 cubic, periodic and stoichiometric cells of 180 atoms, with no surface and no hydrogen of their own. A learned potential cooled each from a melt, at 10 K/ps from 1,900 to 700 K, at no pressure. r²SCAN relaxed the cells to zero pressure, though a cube keeps a shear stress of about 1 GPa, and aged them: it put a vacancy (neutral, and +2) or a proton at each O, or a hydride beside each metal atom, relaxed, undid that and relaxed again, and kept any form that was over 0.04 eV lower with no O–O or metal–metal bond. A wider search can still find lower ones. A sputtered or ALD film isn't made so, and its structure may differ.", "known_errors": "Against PySCF's r²SCAN with all electrons in 11 small molecules, the gradients at In, Ga and Zn were on average 10 to 12% too small with the usual potentials, and 2 to 4% with semicore ones, which free the next s and p shells. With either they were about 4% too small at O, and 3% too large at H. In four cells of amorphous InGaZnO₄, semicore potentials raised In's by 10%, Ga's by 9% and Zn's by 4%. No value here is corrected for that. In five defects' cells with the usual potentials, a cutoff of 600 eV or four k-points moved an element's in r²SCAN by under 1% on average. No larger cell was tried, and no second code has repeated a film.", "lab_check": "Against seven measured couplings of Zn, Ga and O in crystalline oxides and hydroxides, r²SCAN's median miss was 20%, which misses our bar of 15%, LAK's 20% and HSE06's 18%. r²SCAN's were 20 to 26% too small at three Ga, 43% at the one Zn, and up to 17% too large at three O. With semicore potentials, which we tried afterwards, its median miss was 18%. We found none at In or H, or in a film.", "series": "Quadrupole couplings: pairs of H in oxygen vacancies in amorphous In–Ga oxide (In:Ga = 2:1)", "cell": {"name": "cell 1, site 134", "atoms_with_no_defect": "In48 Ga24 O108", "side_Å": 13.25, "film's_density_g/cm³": 6.44}, "charge": "+2", "hydrogen_is": "one H on metal and a hydroxyl", "metals_about_the_vacant_site_in_the_perfect_film": "In3Ga", "atoms_within_4_Å_of_the_defect_or_described_below,_by_their_numbers_in_this_cell,_xyz_in_Å": "the vacant site: 0.08 -0.48 0.64; H 179: 0.00 0.00 0.00; H 180: -2.18 -3.41 -1.80; O 126: -2.09 -4.41 -1.62; O 91: -2.35 -1.93 -2.17; In 44: -1.53 -0.97 -0.56; In 47: 1.55 -0.22 -1.18; O 143: 0.96 0.49 2.24; Ga 65: -0.94 0.60 2.15; In 20: -3.80 -4.75 -0.48; In 42: -1.41 -5.04 -3.55; O 81: -2.41 -0.26 1.30; O 169: -1.42 -2.56 0.94; O 85: 0.31 -1.97 -1.67; In 0: 1.91 -1.41 2.28; O 130: 2.64 -1.16 0.34; O 117: -2.09 1.00 -1.39; O 92: 2.00 1.87 -0.65; O 132: -0.84 2.31 1.36; O 82: -1.19 -3.20 -4.52; Ga 55: -1.63 2.42 -0.29; O 174: 0.43 0.51 -2.94; In 41: -0.70 -1.40 -3.60; In 35: -4.03 -1.29 -3.22; In 12: 2.18 1.92 1.41; Ga 68: 1.07 -3.63 -1.53; O 162: -5.14 -4.81 -2.03; O 99: -4.14 -3.29 0.89; O 113: 0.61 -4.98 -2.72; O 144: 0.49 -1.68 3.80; O 74: -5.38 -2.09 -1.82; Ga 64: -0.38 -3.98 1.35; O 89: 0.69 -4.75 -0.03; O 172: -3.22 -5.99 -4.15; O 120: 1.21 -3.57 2.28; O 170: -0.55 3.24 -1.66; O 109: -1.50 0.54 3.85; Ga 51: -3.04 -2.10 1.91; Ga 58: 1.29 3.39 -1.54; Ga 57: -4.69 -6.24 -3.09", "nuclei": [{"nucleus": "²H of atom 179", "is": "an H on metal", "neighbours_(and_how_many_O_each_metal_has)": "In at 1.89 Å (5 O), In at 1.96 Å (5 O); nearest O at 2.48 and 2.60 Å", "C_Q_MHz": {"r²SCAN": 0.039, "LAK": 0.04, "HSE06": 0.04}, "η": {"r²SCAN": 0.85, "LAK": 0.85, "HSE06": 0.83}}, {"nucleus": "²H of atom 180", "is": "a hydroxyl's H", "neighbours_(and_how_many_O_each_metal_has)": "nearest O at 1.025 and 1.54 Å; its O has In at 2.08 Å (4 O), In at 2.14 Å (6 O)", "C_Q_MHz": {"r²SCAN": 0.142, "LAK": 0.138, "HSE06": 0.142}, "η": {"r²SCAN": 0.16, "LAK": 0.17, "HSE06": 0.16}}, {"nucleus": "¹⁷O of atom 126", "is": "a hydroxyl's O", "neighbours_(and_how_many_O_each_metal_has)": "In at 2.08 Å (4 O), In at 2.14 Å (6 O); H at 1.025 Å", "from_the_defect_Å": 1.03, "in_the_perfect_film": "In at 2.02 Å (4 O), In at 2.06 Å (6 O), In at 2.39 Å (6 O)", "moved_from_there_Å": 0.77, "in_the_perfect_film_in_r²SCAN": {"C_Q_MHz": 5.52, "η": 0.81}, "C_Q_MHz": {"r²SCAN": 5.56, "LAK": 5.39, "HSE06": 5.73}, "η": {"r²SCAN": 0.23, "LAK": 0.34, "HSE06": 0.2}}, {"nucleus": "¹¹⁵In of atom 44", "is": "the nearest metal to an H on metal", "neighbours": "O at 2.05, 2.17, 2.19, 2.21 and 2.37 Å; H at 1.89 Å; nearest metal Ga at 3.11 Å", "from_the_defect_Å": 1.89, "in_the_perfect_film": "O at 2.06, 2.14, 2.17, 2.18, 2.19 and 2.37 Å; nearest metal Ga at 3.05 Å", "moved_from_there_Å": 0.21, "in_the_perfect_film_in_r²SCAN": {"C_Q_MHz": -242, "η": 0.76}, "C_Q_MHz": {"r²SCAN": -243, "LAK": -241, "HSE06": -253}, "η": {"r²SCAN": 0.6, "LAK": 0.59, "HSE06": 0.6}}], "other_atoms_within_4_Å": {"columns": "the atom (and its neighbours), its distance from the defect in Å, C_Q in MHz in the perfect film in r²SCAN, the same here in r²SCAN, LAK and HSE06, and η here in r²SCAN", "rows": ["O 91 (In3) 1.54 -2.99 -2.87 -2.65 -3.06 0.35", "In 47 (5 O and 1 H, was 6 O) 1.96 205 138 135 148 0.91", "O 143 (In2Ga) 2.06 3.86 5.30 4.97 5.51 0.80", "Ga 65 (4 O, was 5 O) 2.11 -24.9 22.4 22.5 23.2 0.49", "In 20 (4 O) 2.48 -376 -213 -209 -223 0.07", "In 42 (6 O) 2.52 228 109 107 114 0.42", "O 81 (In2Ga2) 2.58 -2.20 -3.23 -3.17 -3.27 0.18", "O 169 (InGa2) 2.58 -3.85 5.25 4.89 5.49 0.57", "O 85 (In3Ga) 2.60 -3.46 -3.13 -3.00 -3.25 0.64", "In 0 (5 O, was 6 O) 2.62 -263 -219 -216 -233 0.39", "O 130 (In3) 2.67 4.34 4.78 4.36 5.12 0.45", "O 117 (In3Ga, was In2Ga) 2.70 4.00 3.25 3.07 3.35 0.37", "O 92 (In3Ga, was In2Ga) 2.81 4.55 4.32 4.07 4.50 0.37", "O 132 (InGa2) 2.81 5.87 6.09 5.77 6.28 0.63", "O 82 (In2Ga) 2.91 5.51 5.47 5.03 5.74 0.51", "Ga 55 (4 O) 2.93 19.2 17.1 17.3 17.8 0.63", "O 174 (In3Ga) 3.01 2.81 2.45 2.33 2.51 0.44", "In 41 (6 O) 3.08 92 132 130 138 0.09", "In 35 (5 O) 3.15 264 234 230 245 0.18", "In 12 (4 O) 3.23 105 93 92 98 0.98", "Ga 68 (4 O) 3.28 15.3 16.8 16.8 17.5 0.43", "O 162 (InGa2) 3.28 5.81 6.15 5.70 6.42 0.10", "O 99 (In2Ga) 3.33 5.13 5.50 5.04 5.78 0.26", "O 113 (In2Ga) 3.33 -2.45 2.94 2.72 3.08 0.61", "O 144 (In2Ga) 3.40 4.06 4.16 3.78 4.42 0.35", "O 74 (In2Ga) 3.46 4.57 4.40 4.10 4.58 0.36", "Ga 64 (4 O) 3.60 19.8 19.6 19.6 20.4 0.23", "O 89 (In2Ga2) 3.63 2.35 2.72 2.62 2.75 0.10", "O 172 (In2Ga) 3.64 5.23 5.13 4.77 5.39 0.44", "O 120 (In2Ga2) 3.67 -2.07 -1.73 -1.66 -1.80 0.35", "O 170 (In2Ga2) 3.68 3.40 3.32 3.18 3.38 0.80", "O 109 (In2Ga) 3.72 5.37 5.22 4.83 5.47 0.45", "Ga 51 (5 O) 3.74 13.1 -13.9 -13.9 -14.6 0.52", "Ga 58 (4 O) 3.94 18.3 16.6 16.5 17.2 0.23", "Ga 57 (4 O) 4.00 -8.9 8.8 8.8 9.2 0.86"]}, "run_times": ["r²SCAN ground state, with core levels and field gradients, in VASP, 2 runs (180 to 181 atoms): 743 to 1,201 s each on 16 vCPUs (AMD EPYC, Intel Xeon).", "LAK ground state, with core levels and field gradients, in VASP (181 atoms): 964 s on 16 vCPUs (AMD EPYC).", "HSE06 ground state, with core levels and field gradients, in VASP (181 atoms): 4,153 s on 16 vCPUs (AMD EPYC)."]}